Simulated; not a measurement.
{"material": "amorphous SiO₂/largely crystalline HfO₂ with an oxide layer of 75% Dy and 25% Ge", "family": "dipole layers between amorphous silica and largely crystalline hafnia", "design": {"dopant": "Ge", "codopant": "Dy", "share": 75}, "added_cations_1e14_per_cm2": {"Dy": 5.44, "Ge": 1.81}, "method": "Learned potentials made this structure. NEP89 quenched the two films, and PET-MAD relaxed them, and then, with every mass set to 25 u, melted the middle of the stack at 5000 K, held it at 3200 K for 4.5 ps, cooled it to 1400 K in 9 ps and then to 100 K, and relaxed it. r²SCAN in our DFT code at 500 eV (PAW, Γ point, dipole correction) then relaxed it for up to 12 steps, towards 0.12 eV/Å. Atoms tagged 0 stayed where the potentials put them, and those tagged 2 moved as one body. The undoped stacks' and crystalline oxides' values were calculated beforehand in our DFT code, with the same PAW files. A threshold shift is the vacuum step of a blank, which is the same stack with a layer of HfO₂, less this stack's. The learned potential is poor for open 4f shells, so it melted Y in place of Dy, and only the DFT relaxation tells the two apart. There Dy is trivalent, with its 4f electrons held in the core, so their levels are left out of the gap.", "check_against_measurements": "This method missed its check: for six elements, differences between mean shifts were 0.32 V off, where 0.25 was allowed and predicting no change gives 0.44. That supports a large change's direction, and not its size. The other quantities are unchecked. Measured with Dy alone, in other stacks: about −0.25 V from a 1 nm cap, of which an unknown share reached the interface (Van Elshocht et al., Journal of Vacuum Science and Technology B 27, 209, 2009). No measured shift was compared for Ge.", "limits": "There is no silicon channel, gate metal or fixed charge, and the layer was put at the interface by hand. The potentials have no explicit long-range electrostatics. PET-MAD's energies favour large dipoles more than r²SCAN's do, so it probably exaggerates differences between layers. The slab's free faces can set its gap. The melt's height is fixed by an assumed volume for each oxide, which the added thickness mostly repeats.", "note": "This is one small glass. Its step scatters from glass to glass by 0.6 to 1.2 V, depending on the layer, so only the mean of many is a prediction. A state's shares are as our DFT code divides it among the atoms, and another division would give other shares.", "caution": "Some of these results are doubtful; see the notes after them.", "zero_of_the_shifts": "The blank only adds HfO₂ to HfO₂, which should shift nothing, yet its vacuum step lies 0.26 ± 0.05 V from that of the stack with no layer, for an unknown cause. So the zero of these shifts is unsure by about that much, and those from the blank were mostly more negative than the measured ones.", "threshold_shift_of_all_cells_V": {"mean": -0.312, "standard_error": 0.073, "cells": 125, "mean_from_the_stack_with_no_layer": -0.043}, "r2SCAN": {"vacuum_step_hafnia_less_silica_eV": -1.161, "slab_gap_eV": 3.788, "highest_filled_state_shares": {"Si": 0.02, "O": 0.94, "Hf": 0.0, "Dy": 0.03, "Ge": 0.0}, "lowest_empty_state_shares": {"Si": 0.0, "O": 0.4, "Hf": 0.6, "Dy": 0.0, "Ge": 0.0}, "threshold_shift_V": -0.232, "largest_force_left_eV_per_angstrom": 0.092, "dopants": {"Dy": {"effective_coordination_number": 4.61, "oxygen_bond_angstrom": 2.235, "share_of_its_oxygens_on_Si": 0.41, "share_of_its_oxygens_on_Hf": 0.36}, "Ge": {"effective_coordination_number": 4.22, "oxygen_bond_angstrom": 1.788, "share_of_its_oxygens_on_Si": 0.33, "share_of_its_oxygens_on_Hf": 0.44}}, "Si_O_Si_bridges": 44, "oxygens_on_one_Si": 8, "O_O_bonds": 0}, "structure_from_the_learned_potentials": {"cell_angstrom": [10.5, 10.5, 29.0], "elements": "Si O O O O O O O O O Si Si O Si O O O O O Si O O Si Si Si O O Si O O O O O Si Si Si Si O O O Si O Si O O Si O Si O O O O O O O Si Si O O Si O Si Si O O Si O O O O O Si Hf Hf O Hf Hf O O O Hf O Hf O O O O O O O O O O O Hf Hf O O O O O O O O O O O Hf O O O Hf O Hf Hf O Hf O O Hf O Hf Hf O O Hf O O Hf O O Hf Hf O Hf O O O Hf O Hf O O Hf Dy O O Ge O O O O Dy Ge O Dy O O Dy O O O Dy Dy O", "tags": "010010000000111110100001100110100011110101010110101010110010011000011110111212122212222222211122112221121221121212111212122211122111212111121221111111111111111111111", "positions_angstrom": [[1.001, 0.464, 6.141], [0.312, 9.821, 10.41], [0.733, 9.462, 5.514], [10.414, 1.648, 5.8], [3.677, 9.664, 12.91], [9.079, 9.995, 8.478], [3.467, 5.588, 7.353], [7.79, 6.24, 5.153], [2.524, 7.428, 5.528], [0.857, 7.606, 7.466], [3.625, 1.691, 6.605], [9.263, 5.832, 5.736], [3.662, 3.563, 11.879], [4.872, 9.925, 11.84], [1.439, 0.469, 12.511], [5.505, 4.607, 10.424], [8.27, 2.227, 14.393], [1.061, 4.887, 7.703], [1.788, 9.633, 14.69], [0.24, 6.236, 8.096], [2.949, 3.075, 7.091], [9.174, 3.035, 7.833], [0.988, 7.881, 5.863], [6.993, 4.948, 10.988], [0.245, 5.453, 11.195], [4.939, 6.402, 5.205], [7.831, 2.153, 5.775], [9.775, 2.384, 10.639], [0.212, 6.202, 9.717], [4.55, 7.909, 7.285], [4.866, 2.133, 9.876], [6.599, 3.22, 7.833], [0.977, 0.293, 7.747], [2.572, 4.368, 7.966], [4.279, 3.566, 10.393], [0.008, 0.125, 9.028], [0.037, 10.307, 11.982], [7.468, 8.994, 10.331], [10.41, 6.859, 5.143], [5.577, 8.419, 12.034], [3.802, 6.824, 6.32], [8.182, 2.358, 10.096], [9.294, 2.764, 6.209], [7.891, 4.783, 9.615], [5.089, 1.95, 5.937], [6.498, 7.793, 10.838], [3.048, 4.076, 9.464], [7.906, 3.385, 8.81], [1.766, 5.377, 11.783], [3.947, 0.714, 7.838], [5.857, 0.537, 12.328], [9.305, 6.053, 7.36], [0.147, 1.681, 9.514], [6.349, 5.993, 7.315], [9.84, 6.217, 12.233], [2.982, 4.83, 12.695], [7.565, 9.588, 8.809], [6.233, 4.165, 5.378], [9.819, 9.244, 12.895], [6.339, 5.727, 5.708], [6.504, 0.295, 8.583], [4.963, 0.687, 9.114], [2.52, 0.085, 13.657], [2.498, 0.951, 5.693], [7.126, 8.416, 7.79], [6.422, 2.822, 6.246], [9.533, 4.225, 5.483], [7.17, 6.49, 11.452], [5.595, 7.3, 9.593], [10.292, 3.846, 10.998], [4.502, 10.097, 10.252], [5.906, 7.376, 8.02], [1.783, 0.654, 19.828], [8.998, 0.91, 19.854], [0.055, 8.519, 16.258], [8.779, 7.062, 23.428], [5.328, 6.437, 19.799], [1.775, 8.316, 21.844], [3.496, 7.345, 19.755], [1.778, 0.342, 22.038], [3.528, 9.729, 22.327], [5.277, 8.317, 21.846], [6.983, 3.986, 18.371], [0.031, 5.912, 23.852], [3.528, 3.106, 23.799], [8.778, 5.59, 22.042], [0.028, 8.352, 23.8], [5.276, 3.066, 21.842], [7.024, 3.104, 23.798], [7.027, 8.355, 23.803], [3.529, 0.666, 23.852], [6.991, 4.965, 20.24], [0.267, 2.025, 19.692], [4.974, 10.265, 18.236], [3.528, 4.477, 22.327], [0.028, 9.727, 22.33], [8.62, 7.95, 18.282], [1.83, 10.017, 18.218], [0.028, 3.104, 23.797], [7.027, 0.665, 23.857], [1.778, 3.067, 21.842], [5.434, 7.784, 18.095], [0.03, 10.005, 20.254], [3.528, 5.915, 23.855], [0.083, 4.879, 20.26], [8.777, 8.317, 21.846], [5.28, 0.341, 22.038], [0.012, 8.767, 18.263], [9.276, 0.032, 18.137], [5.277, 5.591, 22.039], [5.529, 2.613, 18.803], [7.027, 9.727, 22.332], [5.387, 3.316, 14.286], [1.779, 7.062, 23.426], [5.054, 0.928, 19.779], [3.477, 4.833, 20.153], [6.948, 9.181, 18.185], [8.777, 0.34, 22.043], [7.198, 10.187, 16.591], [5.278, 1.812, 23.426], [7.035, 0.028, 19.974], [8.778, 1.813, 23.427], [5.277, 7.062, 23.428], [7.026, 5.916, 23.852], [1.752, 7.449, 17.957], [3.555, 8.656, 18.172], [3.203, 2.006, 19.385], [0.028, 0.665, 23.853], [1.779, 1.814, 23.426], [0.064, 7.343, 19.805], [1.289, 6.721, 14.8], [1.745, 6.165, 19.639], [7.026, 4.478, 22.327], [8.784, 5.13, 18.348], [0.029, 4.478, 22.327], [6.972, 7.498, 20.089], [8.399, 2.515, 18.793], [3.515, 10.079, 20.283], [8.697, 6.515, 19.861], [1.78, 5.592, 22.036], [10.254, 3.664, 18.608], [3.524, 8.356, 23.798], [8.777, 3.066, 21.844], [3.704, 3.715, 18.401], [7.427, 4.461, 14.605], [3.991, 5.981, 13.161], [6.931, 6.699, 14.485], [3.811, 2.939, 14.79], [9.595, 1.254, 11.836], [7.232, 3.455, 16.531], [7.372, 4.034, 12.249], [3.471, 8.163, 16.118], [8.429, 1.563, 16.406], [1.713, 8.169, 15.674], [5.237, 5.118, 18.199], [7.437, 1.862, 12.565], [10.363, 2.996, 16.755], [2.465, 4.009, 14.059], [5.017, 7.47, 14.205], [3.224, 1.341, 14.363], [1.653, 4.662, 18.158], [9.486, 5.234, 14.957], [9.531, 7.247, 14.067], [0.894, 4.64, 15.637], [3.366, 3.316, 16.454]]}, "structure_after_r2SCAN": {"cell_angstrom": [10.5, 10.5, 29.0], "elements": "Si O O O O O O O O O Si Si O Si O O O O O Si O O Si Si Si O O Si O O O O O Si Si Si Si O O O Si O Si O O Si O Si O O O O O O O Si Si O O Si O Si Si O O Si O O O O O Si Hf Hf O Hf Hf O O O Hf O Hf O O O O O O O O O O O Hf Hf O O O O O O O O O O O Hf O O O Hf O Hf Hf O Hf O O Hf O Hf Hf O O Hf O O Hf O O Hf Hf O Hf O O O Hf O Hf O O Hf Dy O O Ge O O O O Dy Ge O Dy O O Dy O O O Dy Dy O", "tags": "010010000000111110100001100110100011110101010110101010110010011000011110111212122212222222211122112221121221121212111212122211122111212111121221111111111111111111111", "positions_angstrom": [[1.001, 0.464, 6.141], [0.292, 9.803, 10.401], [0.733, 9.462, 5.514], [10.414, 1.648, 5.8], [3.548, 9.575, 12.895], [9.079, 9.995, 8.478], [3.467, 5.588, 7.353], [7.79, 6.24, 5.153], [2.524, 7.428, 5.528], [0.857, 7.606, 7.466], [3.625, 1.691, 6.605], [9.263, 5.832, 5.736], [3.676, 3.568, 11.833], [4.76, 9.916, 11.857], [1.333, 0.406, 12.538], [5.457, 4.668, 10.308], [8.142, 2.255, 14.204], [1.061, 4.887, 7.703], [1.652, 9.551, 14.73], [0.24, 6.236, 8.096], [2.949, 3.075, 7.091], [9.174, 3.035, 7.833], [0.988, 7.881, 5.863], [6.931, 4.98, 10.918], [0.208, 5.453, 11.184], [4.939, 6.402, 5.205], [7.831, 2.153, 5.775], [9.767, 2.37, 10.641], [0.176, 6.2, 9.708], [4.55, 7.909, 7.285], [4.91, 2.144, 9.867], [6.599, 3.22, 7.833], [0.977, 0.293, 7.747], [2.572, 4.368, 7.966], [4.278, 3.573, 10.35], [0.008, 0.12, 9.028], [-0.055, 10.264, 11.966], [7.444, 9.016, 10.34], [10.41, 6.859, 5.143], [5.515, 8.43, 12.02], [3.802, 6.824, 6.32], [8.173, 2.353, 10.082], [9.294, 2.764, 6.209], [7.886, 4.793, 9.593], [5.089, 1.95, 5.937], [6.46, 7.821, 10.841], [3.017, 4.044, 9.456], [7.906, 3.385, 8.81], [1.751, 5.387, 11.709], [3.947, 0.714, 7.838], [5.692, 0.537, 12.413], [9.305, 6.053, 7.36], [0.144, 1.674, 9.519], [6.349, 5.993, 7.315], [9.787, 6.192, 12.215], [2.942, 4.815, 12.63], [7.565, 9.588, 8.809], [6.233, 4.165, 5.378], [9.668, 9.218, 12.842], [6.339, 5.727, 5.708], [6.504, 0.295, 8.583], [4.96, 0.687, 9.114], [2.393, -0.02, 13.683], [2.498, 0.951, 5.693], [7.126, 8.416, 7.79], [6.422, 2.822, 6.246], [9.533, 4.225, 5.483], [7.129, 6.504, 11.43], [5.571, 7.332, 9.588], [10.266, 3.832, 11.01], [4.462, 10.115, 10.254], [5.906, 7.376, 8.02], [1.532, 0.683, 19.599], [8.746, 0.962, 19.661], [-0.236, 8.424, 16.031], [8.529, 7.12, 23.199], [5.108, 6.494, 19.6], [1.525, 8.374, 21.615], [3.235, 7.384, 19.488], [1.528, 0.399, 21.809], [3.278, 9.786, 22.098], [5.028, 8.374, 21.617], [6.741, 4.032, 18.148], [-0.219, 5.97, 23.622], [3.278, 3.163, 23.57], [8.528, 5.647, 21.813], [-0.222, 8.41, 23.571], [5.026, 3.123, 21.613], [6.774, 3.162, 23.569], [6.777, 8.412, 23.574], [3.279, 0.723, 23.623], [6.746, 4.981, 20.02], [0.018, 2.058, 19.47], [4.76, 10.353, 17.986], [3.278, 4.535, 22.098], [-0.222, 9.785, 22.101], [8.348, 7.982, 18.09], [1.566, 10.053, 17.994], [-0.221, 3.162, 23.568], [6.777, 0.723, 23.628], [1.528, 3.125, 21.613], [5.263, 7.872, 17.971], [-0.226, 10.057, 20.026], [3.279, 5.972, 23.626], [-0.161, 4.943, 20.03], [8.527, 8.374, 21.617], [5.03, 0.398, 21.809], [-0.271, 8.816, 17.993], [8.936, 0.036, 17.938], [5.027, 5.649, 21.81], [5.289, 2.664, 18.608], [6.778, 9.785, 22.103], [5.241, 3.286, 14.206], [1.53, 7.119, 23.197], [4.805, 0.971, 19.561], [3.206, 4.882, 19.934], [6.766, 9.304, 17.928], [8.527, 0.398, 21.814], [6.951, 10.198, 16.278], [5.029, 1.87, 23.197], [6.784, 0.088, 19.767], [8.528, 1.87, 23.198], [5.028, 7.12, 23.199], [6.776, 5.973, 23.623], [1.55, 7.524, 17.603], [3.392, 8.734, 17.956], [2.963, 2.038, 19.192], [-0.221, 0.722, 23.624], [1.529, 1.872, 23.196], [-0.136, 7.395, 19.501], [1.169, 6.61, 14.741], [1.512, 6.192, 19.364], [6.777, 4.536, 22.098], [8.535, 5.167, 18.125], [-0.221, 4.535, 22.098], [6.762, 7.488, 19.967], [8.145, 2.564, 18.618], [3.276, 10.108, 20.038], [8.473, 6.544, 19.643], [1.531, 5.65, 21.806], [9.992, 3.695, 18.392], [3.274, 8.413, 23.568], [8.527, 3.124, 21.614], [3.491, 3.741, 18.22], [7.274, 4.478, 14.435], [3.944, 5.953, 13.14], [6.853, 6.727, 14.4], [3.677, 2.874, 14.683], [9.533, 1.221, 11.804], [7.04, 3.452, 16.336], [7.228, 4.015, 12.154], [3.392, 8.107, 15.964], [8.221, 1.591, 16.194], [1.545, 8.026, 15.664], [5.0, 5.172, 17.984], [7.321, 1.835, 12.397], [10.138, 2.936, 16.592], [2.35, 3.938, 13.915], [4.908, 7.498, 14.167], [3.106, 1.25, 14.356], [1.398, 4.71, 17.904], [9.315, 5.182, 14.847], [9.334, 7.241, 14.043], [0.73, 4.539, 15.443], [3.15, 3.285, 16.312]]}, "notes_on_the_results": {"known_limit": "Where our DFT code holds a lanthanide's 4f shell in the core, it uses pslibrary's PAW files with an added f projector. That projector was set by agreement with VASP, so a repeat in VASP isn't wholly independent. "}, "run_times": ["melt and quench of 2 cells with the learned potential PET-MAD, 64 runs (165 atoms): 2,456 to 5,057 s each on 4 vCPUs (AMD EPYC, Intel Xeon).", "r²SCAN relaxation in our DFT code, 128 runs (165 atoms): 150 to 1,393 s each on 16 vCPUs (AMD EPYC, Intel Xeon).", "HSE06 single point in our DFT code, 3 runs (165 atoms): 461 to 1,679 s each on 16 vCPUs (AMD EPYC, Intel Xeon)."]}